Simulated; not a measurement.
{"formula": "PbMn2O6", "space_group": "P-31m", "property": "refractive index and optical absorption", "method": {"name": "r²SCAN+U by independent particles, moved to HSE06's gap, without excitons, local fields, phonons or spin–orbit coupling", "program": "dft", "known_error": "We have no test on magnets, and in our tests on 54 other crystals with direct gaps over 1.2 eV, it missed the refractive index measured below the gap by 3% on average."}, "notes": ["In a magnet one shift for all transitions is crude, and those within an ion's own shell, which colour many such crystals, are missing. Its magnetic order, with its orbitals, has less symmetry than the given structure, and so adds to any difference between polarisations. Domains, or warmth, would average that part out. If p, d or f levels of Pb form a band edge, spin–orbit coupling mixes them, which can brighten a weak or forbidden transition, though not one that parity forbids, and can shrink the spread between polarisations.", "The onsets share the error of HSE06's gap. In our tests on 44 magnetic insulators of 3d metals, HSE06 missed the measured gap, mostly an edge of absorption, by 0.7 eV on average, and was usually too wide.", "The remaining notes are on the crystal's structure and ground state.", "In our tests on oxides, the gap in r²SCAN with a U missed measured ones by 0.5 eV on average, and was about as often too wide as too narrow.", "r²SCAN+U can choose the wrong magnetic order, or give one to a crystal that really has none."], "caution": "Some of these results are doubtful; see the notes after them.", "structure": {"cell": {"a": 4.934, "c": 4.577}, "sites": [["Pb", "1a", 0, 0, 0], ["Mn", "2d", "1/3", "2/3", 0.5], ["O", "6k", 0.3653, 0, 0.2737]], "relaxed_in": "r²SCAN+U (U = 1.7 eV on Mn)", "starting_structure": "a calculated one, made by putting other elements into a structure from the Materials Project or the Crystallography Open Database and relaxing it with the learned potential PET-OMat"}, "values": {"refractive_index_at_long_wavelengths": 2.63, "electronic_permittivity": 6.9, "refractive_index_at_589_nm": 2.89, "refractive_index_at_589_nm_by_polarisation": {"across c": 2.94, "along c": 2.8}, "birefringence_at_long_wavelengths": 0.123, "birefringence_at_589_nm": 0.146, "abbe_number": null, "onset_of_direct_absorption_at_1_per_μm_eV": 2.4, "onset_above_band_gap_eV": 0.19, "onset_of_direct_absorption_at_10_per_μm_eV": 2.79, "direct_absorption_at_589_nm_per_μm": 0, "efficiency_of_an_ideal_solar_cell_0.5_μm_thick_by_direct_absorption_percent": 12.8}, "ground_state": {"method": "r²SCAN+U", "program": "dft", "energy_above_hull_meV_per_atom": 0, "magnetic_order": "antiferromagnetic"}, "notes_on_the_results": {"notes": ["Every transition is moved up by 1.04 eV, which makes the least direct gap 2.39 eV, as in HSE06. The band gap in HSE06 is 2.21 eV, and without phonons nothing is absorbed between the two.", "The transition across r²SCAN+U's least direct gap is weak: its Kane energy 2|p|²/m is 0.12 eV, as a mean over polarisations (0.13 across c and 0.10 along c). The first transition at that point whose mean Kane energy is 1 eV or more lies 2.11 eV higher.", "Some polarisation reaches 1 per μm at 2.39 eV, and at 2.54 eV all of them do, a spread of 0.15 eV. By axis, it is first reached at 2.40 eV across c and 2.41 eV along c.", "Up to 9 eV, the mean ε₂, smoothed by 0.1 eV, has peaks of 4.5 at 3.2 eV and 11 at 5.3 eV.", "The mean index rises by 0.3150 from 656 to 486 nm, for an Abbe number of 6.0, which doesn't count, since the crystal absorbs at or near those wavelengths.", "Sunlight (AM1.5G) offers 10.4 mA/cm² above the band gap of 2.21 eV, of which a film 500 nm thick on a mirror, with no reflection at its front, absorbs 7.3 by direct transitions. With only the radiative loss of a perfect absorber with that gap, a film's efficiency would be 12.8%.", "The order of its spins splits polarisations that the given structure makes alike, so the spread of the onsets is unsure, and the birefringence may owe something to that order."]}, "run_times": {"this_property": ["HSE06 single point with band energies (18 atoms, 40 k-points, bands at 7 k-points, spin-polarised): 42 s on 16 vCPUs (AMD EPYC).", "r²SCAN+U single point with independent-particle optics (18 atoms, 256 k-points, 146 bands, k·p interpolation between the k-points, spin-polarised): 85 s on 16 vCPUs (Intel Xeon).", "r²SCAN+U single point with independent-particle optics (18 atoms, 256 k-points, 1 k-point for the optics, 43 empty bands, spin-polarised): 39 s on 16 vCPUs (Intel Xeon).", "Together these used 44 vCPU-minutes."]}}